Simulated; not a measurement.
{"formula": "Rb2Pb3O6", "space_group": "C2/m", "property": "electric field gradients and quadrupole couplings", "method": {"name": "r²SCAN", "program": "dft", "known_error": "In our tests on 74 crystals, 83 quadrupole couplings of various elements lay typically 10% from the measured ones, and within 25% four times in five, though small ones can be far off."}, "notes": ["The gradients are for atoms at rest. Vzz is the tensor's principal value of largest size. A coupling is the size of eQVzz/h, for the isotope's tabulated quadrupole moment Q (Stone, IAEA, INDC(NDS)-0833, 2021). A site's number counts its element's sites in the structure's order.", "Spin–orbit coupling is left out, which can move the gradients at and beside Pb. In our tests it moved some heavy elements' by next to nothing, and Bi's in Bi₂Se₃ by over half.", "We haven't compared a gradient at Pb1 and Pb2 with measurement, so the known error doesn't cover it.", "The remaining notes are on the crystal's structure and ground state.", "The gap in r²SCAN is typically 20 to 30% too narrow, by our tests."], "caution": "Some of these results are doubtful; see the notes after them.", "structure": {"cell": {"a": 5.974, "b": 10.471, "c": 6.899, "beta": 105.36}, "sites": [["Rb", "4g", 0, 0.1619, 0], ["Pb", "2c", 0, 0, 0.5], ["Pb", "4h", 0, 0.3351, 0.5], ["O", "4i", 0.3152, 0, 0.3227], ["O", "8j", 0.2349, 0.1882, 0.6767]], "relaxed_in": "r²SCAN", "starting_structure": "a calculated one from the Alexandria database"}, "values": {"sites": {"Rb": {"Vzz_1e21_V_per_m2": -8.92, "asymmetry": 0.25, "Vzz_axis": "at 37° to its shortest bond (to O)", "isotope": "87Rb", "quadrupole_coupling_size_MHz": 28.8, "highest_NQR_line_MHz": 14.6}, "Pb1": {"Vzz_1e21_V_per_m2": 17.3, "asymmetry": 0.14}, "Pb2": {"Vzz_1e21_V_per_m2": 13.1, "asymmetry": 0.29}, "O1": {"Vzz_1e21_V_per_m2": -6.92, "asymmetry": 0.99, "isotope": "17O", "quadrupole_coupling_size_MHz": 4.28, "highest_NQR_line_MHz": 1.14}, "O2": {"Vzz_1e21_V_per_m2": 7.21, "asymmetry": 0.89, "isotope": "17O", "quadrupole_coupling_size_MHz": 4.46, "highest_NQR_line_MHz": 1.2}}}, "ground_state": {"method": "r²SCAN", "program": "dft", "energy_above_hull_meV_per_atom": 56, "magnetic_order": "none"}, "notes_on_the_results": {"notes": ["Where the asymmetry is near 1, Vzz's sign and axis say little."]}, "run_times": {"this_property": ["r²SCAN single point with electric field gradients (11 atoms, 200 k-points): 26 s on 4 vCPUs (Intel Xeon)."]}}